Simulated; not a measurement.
{"formula": "Y2Rh2Zn", "space_group": "C2/c", "property": "Bader charges", "method": {"name": "r²SCAN, with Bader's analysis of the density", "program": "our DFT code", "known_error": "In our tests on over 100 crystals, our DFT code's and VASP's mean charges of an element differed by 0.01 e in the median, and by about 0.3 e at most, in perchlorates, where our DFT code's match a calculation with all the electrons."}, "notes": ["A Bader charge is not an oxidation state: in a salt it's usually smaller, and in an alloy it also counts how the atoms share the space.", "Our own script averages the atoms' charges, and gives any maximum of the density on a bond between two like atoms of a non-metal or metalloid to those atoms.", "Electrons between the atoms, as in an electride, count as an atom's unless the density has a maximum there."], "structure": {"cell": {"a": 10.117, "b": 5.35, "c": 7.659, "beta": 106.41}, "sites": [["Y", "8f", 0.1458, 0.1493, 0.149], ["Rh", "8f", 0.1329, 0.3551, 0.5109], ["Zn", "4e", 0, 0.6448, 0.25]], "relaxed_in": "r²SCAN", "starting_structure": "a calculated one from the Alexandria database"}, "values": {"mean_charges_e": {"Y": 1.62, "Rh": -1.5, "Zn": -0.23}, "mean_basin_volumes_Å3": {"Y": 16.0, "Rh": 24.8, "Zn": 17.8}}, "ground_state": {"method": "r²SCAN", "program": "our DFT code", "energy_above_hull_meV_per_atom": 31, "magnetic_order": "none"}, "notes_on_the_results": {"notes": ["The remaining notes are on the crystal's structure and ground state.", "The crystal lies 31 meV per atom above another structure of this formula, one from OQMD in space group Immm."]}, "run_times": {"this_property": ["Our DFT code, r²SCAN single point with Bader charges (10 atoms, 486 k-points): 8 s on 16 vCPUs (AMD EPYC)."]}}